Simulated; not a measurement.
{"formula": "NaPbMnCl6", "space_group": "C2", "property": "refractive index and optical absorption", "method": {"name": "r²SCAN+U+rVV10 by independent particles, moved to HSE06's gap, without excitons, local fields, phonons or spin–orbit coupling", "program": "dft", "known_error": "We have no test on magnets, and in our tests on 54 other crystals with direct gaps over 1.2 eV, it missed the refractive index measured below the gap by 3% on average."}, "notes": ["HSE06 can hold up moments and open a false gap in a compound that is really a metal, as many with one d electron or a mixed valence are.", "The onsets share the error of HSE06's gap. In our tests on 44 magnetic insulators of 3d metals, HSE06 missed the measured gap, mostly an edge of absorption, by 0.7 eV on average, and was usually too wide.", "Coordinates of k are in the reciprocal axes of the conventional cell.", "The remaining notes are on the crystal's structure and ground state.", "In our tests on five chlorides and bromides, the gap in r²SCAN with a U was up to 1.5 eV too narrow.", "r²SCAN+U+rVV10 can choose the wrong magnetic order, or give one to a crystal that really has none."], "caution": "Some of these results are doubtful; see the notes after them.", "values": {"refractive_index_at_long_wavelengths": 2.13, "electronic_permittivity": 4.53, "refractive_index_at_589_nm": 1.68, "refractive_index_at_589_nm_by_polarisation": {"along c": 1.43, "along b": 1.74, "perpendicular to the bc plane": 1.85}, "birefringence_at_long_wavelengths": 0.236, "birefringence_at_589_nm": 0.417, "abbe_number": null, "onset_of_direct_absorption_at_1_per_μm_eV": 1.48, "onset_above_band_gap_eV": 0.14, "onset_of_direct_absorption_at_10_per_μm_eV": 1.66, "direct_absorption_at_589_nm_per_μm": 14, "efficiency_of_an_ideal_solar_cell_0.5_μm_thick_by_direct_absorption_percent": 28.1}, "structure": {"cell": {"a": 6.725, "b": 11.396, "c": 6.081, "beta": 91.11}, "sites": [["Na", "2a", 0, 0, 0], ["Pb", "2b", 0, 0.3182, 0.5], ["Mn", "2a", 0, 0.6621, 0], ["Cl", "4c", 0.14, 0.809, 0.2234], ["Cl", "4c", 0.1498, 0.5201, 0.218], ["Cl", "4c", 0.1905, 0.1565, 0.2532]], "relaxed_in": "r²SCAN+U+rVV10 (U = 1.7 eV on Mn)", "starting_structure": "a calculated one from the Alexandria database"}, "ground_state": {"method": "r²SCAN+U+rVV10", "program": "dft", "energy_above_hull_meV_per_atom": 45, "magnetic_order": "ferromagnetic"}, "notes_on_the_results": {"notes": ["Every transition is moved up by 0.86 eV, which makes the least direct gap 1.48 eV, as in HSE06. The band gap in HSE06 is 1.34 eV, and without phonons nothing is absorbed between the two.", "The transition across r²SCAN+U+rVV10's least direct gap, at a point near k = (0.26, 0, −0.34), is weak: its Kane energy 2|p|²/m is 0.18 eV, as a mean over polarisations. No transition at that point up to 3.0 eV higher has a mean Kane energy of 1 eV.", "The polarisations' onsets lie close together: their spread, from where one reaches 1 per μm to where all do, is 0.05 eV.", "Up to 8 eV, the mean ε₂, smoothed by 0.1 eV, has peaks of 4.4 at 1.8 eV, 1.4 at 3.2 eV, 2.5 at 4.7 eV and 4.1 at 6.2 eV.", "Light of 589 nm lies above the direct gap, so the index there is the real part of a complex one, which we haven't tested and which can change fast with the wavelength. The mean index rises by 0.0357 from 656 to 486 nm, for an Abbe number of 18.6, which doesn't count, since the crystal absorbs at or near those wavelengths.", "Sunlight (AM1.5G) offers 35.0 mA/cm² above the band gap of 1.34 eV, of which a film 500 nm thick on a mirror, with no reflection at its front, absorbs 29.3 by direct transitions. With only the radiative loss of a perfect absorber with that gap, a film's efficiency would be 28.1%. That is as uncertain as the absorption near the edge.", "The shift exceeds the gap that it corrects, so the strength of the absorption near the edge is uncertain. Where that absorption is strong, the index is uncertain too, even at long wavelengths. In a magnet one shift for all transitions is crude, and those within an ion's own shell, which colour many such crystals, are missing. If p, d or f levels of Pb form a band edge, spin–orbit coupling mixes them, which can brighten a weak or forbidden transition, though not one that parity forbids.", "The remaining notes are on the crystal's structure and ground state.", "The crystal's relaxation began in space group P312 with 9 atoms in the primitive cell, and didn't keep that symmetry."]}, "run_times": {"this_property": ["HSE06 single point with band energies (9 atoms, 36 k-points, bands at 8 k-points, spin-polarised): 62 s on 16 vCPUs (Intel Xeon).", "r²SCAN+U+rVV10 single point with independent-particle optics (9 atoms, 192 k-points, 90 bands, k·p interpolation between the k-points, spin-polarised): 61 s on 16 vCPUs (Intel Xeon).", "r²SCAN+U+rVV10 single point with independent-particle optics (9 atoms, 192 k-points, 1 k-point for the optics, 20 empty bands, spin-polarised): 58 s on 16 vCPUs (Intel Xeon).", "Together these used 48 vCPU-minutes."]}}